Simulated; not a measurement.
{"formula": "Na3Y3MnS8", "space_group": "R-3m", "property": "refractive index and optical absorption", "method": {"name": "r²SCAN by independent particles, moved to HSE06's gap, without excitons, local fields, phonons or spin–orbit coupling", "program": "dft", "known_error": "We have no test on magnets, and in our tests on 54 other crystals with direct gaps over 1.2 eV, it missed the refractive index measured below the gap by 3% on average."}, "notes": ["In a magnet one shift for all transitions is crude, and those within an ion's own shell, which colour many such crystals, are missing.", "The onsets share the error of HSE06's gap. In our tests on 44 magnetic insulators of 3d metals, HSE06 missed the measured gap, mostly an edge of absorption, by 0.7 eV on average, and was usually too wide.", "The remaining notes are on the crystal's structure and ground state.", "r²SCAN can choose the wrong magnetic order, or give one to a crystal that really has none."], "caution": "Some of these results are doubtful; see the notes after them.", "structure": {"cell": {"a": 7.748, "c": 19.97}, "sites": [["Na", "9d", 0.5, 0, 0.5], ["Y", "9e", 0.5, 0, 0], ["Mn", "3a", 0, 0, 0], ["S", "6c", 0, 0, 0.2567], ["S", "18h", 0.1491, 0.8509, 0.0699]], "relaxed_in": "r²SCAN", "starting_structure": "a calculated one from the Alexandria database"}, "values": {"refractive_index_at_long_wavelengths": 2.44, "electronic_permittivity": 5.94, "refractive_index_at_589_nm": 2.54, "refractive_index_at_589_nm_by_polarisation": {"across c": 2.61, "along c": 2.4}, "birefringence_at_long_wavelengths": 0.228, "birefringence_at_589_nm": 0.387, "abbe_number": null, "onset_of_direct_absorption_at_1_per_μm_eV": 1.62, "onset_above_band_gap_eV": 0.33, "onset_of_direct_absorption_at_10_per_μm_eV": 1.9, "direct_absorption_at_589_nm_per_μm": 11, "efficiency_of_an_ideal_solar_cell_0.5_μm_thick_by_direct_absorption_percent": 24.0}, "ground_state": {"method": "r²SCAN", "program": "dft", "energy_above_hull_meV_per_atom": 67, "magnetic_order": "antiferromagnetic"}, "notes_on_the_results": {"notes": ["Every transition is moved up by 0.40 eV, which makes the least direct gap 1.44 eV, as in HSE06. The band gap in HSE06 is 1.30 eV, and without phonons nothing is absorbed between the two.", "The transition across r²SCAN's least direct gap is weak: its Kane energy 2|p|²/m is 0.04 eV, as a mean over polarisations (0.05 across c and 0.02 along c). That is summed over the 2 transitions within about 0.03 eV of the lowest. The first transition at that point whose mean Kane energy is 1 eV or more lies 2.04 eV higher.", "Some polarisation reaches 1 per μm at 1.59 eV, and at 1.69 eV all of them do, a spread of 0.10 eV. By axis, it is first reached at 1.61 eV across c and 1.68 eV along c.", "Up to 8 eV, the mean ε₂, smoothed by 0.1 eV, has peaks of 2.7 at 2.0 eV, 5.6 at 4.5 eV and 6.9 at 7.0 eV.", "Light of 589 nm lies above the direct gap, so the index there is the real part of a complex one, which we haven't tested and which can change fast with the wavelength. The mean index doesn't rise from 656 nm to 486, where it is 2.78 and 2.57, so it has no Abbe number.", "Sunlight (AM1.5G) offers 35.9 mA/cm² above the band gap of 1.30 eV, of which a film 500 nm thick on a mirror, with no reflection at its front, absorbs 26.2 by direct transitions. With only the radiative loss of a perfect absorber with that gap, a film's efficiency would be 24.0%.", "The order of its spins splits polarisations that the given structure makes alike, so the spread of the onsets is unsure, and the birefringence may owe something to that order.", "The remaining notes are on the crystal's structure and ground state.", "Without a U, the gap in r²SCAN of a compound with moments on an open d shell can be several times too narrow."]}, "run_times": {"this_property": ["HSE06 single point with band energies, 2 runs (30 atoms, 12 k-points, bands at 7 k-points, spin-polarised): 97 s to 2.5 min each on 32 vCPUs (Intel Xeon).", "PBEsol+U single point, 6 runs (30 atoms, 6 k-points, spin-polarised): 21 to 41 s each on 4 vCPUs (Intel Xeon), summing to 2.5 min.", "PBEsol+U search for the lowest filling of the orbitals (30 atoms, 6 k-points, spin-polarised, light settings): 22 s on 4 vCPUs (Intel Xeon).", "r²SCAN single point with independent-particle optics (30 atoms, 64 k-points, 291 bands, k·p interpolation between the k-points, spin-polarised): 15 min on 16 vCPUs (Intel Xeon).", "r²SCAN single point with independent-particle optics (30 atoms, 64 k-points, 1 k-point for the optics, 84 empty bands, spin-polarised): 32 s on 16 vCPUs (AMD EPYC).", "Together these used 6.6 vCPU-hours."]}}